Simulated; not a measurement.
{"pair": "Co–Se", "atomic_numbers": [27, 34], "series": ["Short-range repulsion between Co and another atom", "Short-range repulsion between Se and another atom"], "about": "The energy of two neutral atoms as they're pushed together, over that of the separate atoms in the same method. It sets how an ion scatters and slows in plasma etching, sputtering and implantation. Each value is that of the lowest electronic state found with the nuclei at rest. A real collision can be too fast to stay in that state, and can eject electrons, and in a solid the neighbours change the last few eV.", "method": "All-electron calculations in PySCF, spin-unrestricted, with scalar relativity (spin-free X2C), Gaussian nuclei, density fitting and no spin–orbit coupling. The basis is Dyall's uncontracted all-electron triple-zeta one, to which we added even-tempered diffuse functions, and d and f functions in its gaps. It has no counterpoise correction. Of the functionals, r²SCAN is the main one, and only ωB97M-V has a term for dispersion.", "search": "At each distance r²SCAN searched the spins and the numbers of filled σ, π, δ and φ orbitals, in the like double-zeta basis, with real orbitals and the symmetry C2v. It moved one electron at a time, tried the neighbouring distances' configurations and orbitals, and tried opposite spins on the two atoms. The other methods ranked up to twelve of its configurations within 2 eV of its lowest, in that basis. Its own lowest few and each of theirs were then run in the triple-zeta basis, where each method gives its lowest. They all start from r²SCAN's orbitals, so they can miss a state that it puts higher or lacks, as where Hartree–Fock would part the two spins further, or slide into another of the same symmetry. No solution's stability was tested, so one may be a saddle point, and too high. For each free atom, up to eight within 2 eV were run in every method. A d-block atom was also run from every high-spin filling of its s and d orbitals, and of their hybrids. Under about 100 eV, Hartree–Fock then made a like search of its own for the pair, and gives the lower of its two results. MP2 and CCSD(T) weren't run on that search's states.", "correlated_methods": "CCSD(T) is unrestricted MP2 in the triple-zeta basis, plus the difference between CCSD(T) and MP2 in the double-zeta one, without its highest empty orbitals. For the pair it's the lowest over the configurations that are lowest in r²SCAN, ωB97M-V or MP2. A run with an amplitude over 0.6 has broken down, and isn't counted, for the pair or for an atom. CCSD(T) also needs the same Hartree–Fock determinant in both bases. So under 100 eV it isn't given where a jump in the difference between their MP2 correlation energies suggests otherwise, as at about 0.2% of points. MP2 and CCSD(T) correlate the outer 31 of the 61 electrons, and are given only at distances where a gap still lies between those and the rest. In MP2 tests of four heavy pairs that freeze shallow shells, that raised the repulsion by up to 4% at 20 to 110 eV, and by up to 16% at a few eV.", "formulas": "ZBL, Kr–C and Molière aren't calculations of this pair. They're the general screened Coulomb formulas that simulators of sputtering and implantation use, with the last two on Firsov's screening length, as in SDTrimSP's manual (Mutzke et al., report IPP 2019-02).", "numerical_checks": "A sample of 89 pairs was searched again, about twice as widely. Atoms with open d shells are the hardest to search, and there is one such atom in 39 of those pairs, and two in 14. Of the sample's 1845 distances, the second search was over 0.05 eV lower at 5 (at worst by 0.08 eV, for Mg–La at 2.2 Å, or 4% of its energy of 2.11 eV), and the first at 4 (at worst by 0.12 eV, for Br–Zr at 2 Å, or 7.1% of its energy of -1.67 eV). At 24 test geometries of 12 pairs, a much finer grid, exact integrals on the same density, and dropping fewer nearly dependent functions each moved r²SCAN's repulsion by at most 0.004 eV, and at most 0.7%.", "lab_check": "This sort of pair hasn't been checked against measurements, which we have only for pairs of noble gases. Pairs of noble gases missed our check against 26 curves of 14 pairs, which were fitted to the scattering of fast beams between 1954 and 1974, and mostly come from one review (Leonas, Sov. Phys. Usp. 15, 266 (1973)). At the middles of those curves, from 0.4 to 78 eV, r²SCAN's closest approach is off by a mean 5.4% (the mark was 5%, the signed mean is +3.7% and the worst 13%), CCSD(T)'s by 5.4% and the ZBL formula's by 9.7%. In its changes between pairs, of a mean 0.61 Å, r²SCAN is off by 21% (the mark was a third), with the right sign in 219 of the 222 over 0.1 Å.", "doubts": ["CCSD(T) puts the free Co atom's configuration that is lowest in r²SCAN 0.7 eV over another. So the two methods' curves end in unlike atoms, and r²SCAN's last few eV are less sure, as are the formulas' errors against them.", "Some of these results are doubtful; see the notes after them."], "free_atoms_in_r²SCAN": {"Co": {"spin": 3, "highest_filled_level_eV": -4.22}, "Se": {"spin": 2, "highest_filled_level_eV": -5.98}}, "energies_eV": [{"distance_Å": 0.25, "r²SCAN": 9478.6, "LDA": 9457.1, "PBE0": 9473.6, "ωB97M-V": 9478.7, "Hartree–Fock": 9486.4, "MP2": 9484.6, "CCSD(T)": 9484.9, "ZBL": 9681.0, "Kr–C": 9606.3, "Molière": 9591.8}, {"distance_Å": 0.3, "r²SCAN": 6224.2, "LDA": 6206.6, "PBE0": 6220.1, "ωB97M-V": 6224.6, "Hartree–Fock": 6229.9, "ZBL": 6284.2, "Kr–C": 6286.0, "Molière": 6492.6}, {"distance_Å": 0.35, "r²SCAN": 4189.5, "LDA": 4176.0, "PBE0": 4186.3, "ωB97M-V": 4190.3, "Hartree–Fock": 4193.9, "ZBL": 4257.4, "Kr–C": 4283.0, "Molière": 4599.7}, {"distance_Å": 0.4, "r²SCAN": 2837.4, "LDA": 2826.9, "PBE0": 2835.1, "ωB97M-V": 2838.1, "Hartree–Fock": 2839.7, "ZBL": 2982.3, "Kr–C": 3009.5, "Molière": 3365.2}, {"distance_Å": 0.45, "r²SCAN": 1992.4, "LDA": 1984.3, "PBE0": 1991.0, "ωB97M-V": 1993.7, "Hartree–Fock": 1994.3, "ZBL": 2145.9, "Kr–C": 2167.5, "Molière": 2519.9}, {"distance_Å": 0.5, "r²SCAN": 1448.5, "LDA": 1441.6, "PBE0": 1447.7, "ωB97M-V": 1450.0, "Hartree–Fock": 1451.5, "ZBL": 1578.5, "Kr–C": 1593.4, "Molière": 1919.7}, {"distance_Å": 0.6, "r²SCAN": 814.1, "LDA": 807.8, "PBE0": 814.1, "ωB97M-V": 815.8, "Hartree–Fock": 821.3, "ZBL": 899.4, "Kr–C": 904.7, "Molière": 1155.4}, {"distance_Å": 0.7, "r²SCAN": 474.2, "LDA": 469.2, "PBE0": 474.3, "ωB97M-V": 475.5, "Hartree–Fock": 480.3, "ZBL": 540.0, "Kr–C": 540.9, "Molière": 718.8}, {"distance_Å": 0.8, "r²SCAN": 281.0, "LDA": 277.1, "PBE0": 281.3, "ωB97M-V": 282.1, "Hartree–Fock": 286.5, "MP2": 281.1, "CCSD(T)": 282.2, "ZBL": 336.9, "Kr–C": 336.2, "Molière": 457.4}, {"distance_Å": 0.9, "r²SCAN": 166.5, "LDA": 162.7, "PBE0": 167.2, "ωB97M-V": 167.9, "Hartree–Fock": 173.0, "MP2": 166.0, "CCSD(T)": 167.5, "ZBL": 216.7, "Kr–C": 215.3, "Molière": 295.9}, {"distance_Å": 1.0, "r²SCAN": 98.62, "LDA": 95.32, "PBE0": 99.45, "ωB97M-V": 100.0, "Hartree–Fock": 106.0, "MP2": 96.54, "CCSD(T)": 99.53, "ZBL": 142.8, "Kr–C": 141.0, "Molière": 193.9}, {"distance_Å": 1.1, "r²SCAN": 59.21, "LDA": 56.24, "PBE0": 59.97, "ωB97M-V": 60.62, "Hartree–Fock": 66.33, "MP2": 58.02, "CCSD(T)": 60.17, "ZBL": 96.08, "Kr–C": 93.91, "Molière": 128.3}, {"distance_Å": 1.2, "r²SCAN": 35.9, "LDA": 33.06, "PBE0": 36.61, "ωB97M-V": 37.15, "Hartree–Fock": 42.79, "MP2": 35.13, "CCSD(T)": 36.85, "ZBL": 65.85, "Kr–C": 63.41, "Molière": 85.66}, {"distance_Å": 1.3, "r²SCAN": 21.27, "LDA": 18.45, "PBE0": 22.07, "ωB97M-V": 22.49, "Hartree–Fock": 27.42, "MP2": 21.17, "CCSD(T)": 22.16, "ZBL": 45.89, "Kr–C": 43.28, "Molière": 57.58}, {"distance_Å": 1.4, "r²SCAN": 11.67, "LDA": 9.315, "PBE0": 12.37, "ωB97M-V": 12.79, "Hartree–Fock": 17.55, "MP2": 11.95, "CCSD(T)": 12.68, "ZBL": 32.46, "Kr–C": 29.78, "Molière": 38.93}, {"distance_Å": 1.5, "r²SCAN": 5.462, "LDA": 3.591, "PBE0": 6.17, "ωB97M-V": 6.556, "Hartree–Fock": 11.08, "MP2": 5.801, "CCSD(T)": 6.494, "ZBL": 23.29, "Kr–C": 20.64, "Molière": 26.46}, {"distance_Å": 1.6, "r²SCAN": 1.52, "LDA": -0.16, "PBE0": 2.224, "ωB97M-V": 2.586, "Hartree–Fock": 6.791, "MP2": 2.491, "CCSD(T)": 2.542, "ZBL": 16.93, "Kr–C": 14.38, "Molière": 18.06}, {"distance_Å": 1.8, "r²SCAN": -2.38, "LDA": -3.838, "PBE0": -1.703, "ωB97M-V": -1.354, "Hartree–Fock": 2.089, "MP2": -0.858, "CCSD(T)": -1.406, "ZBL": 9.253, "Kr–C": 7.08, "Molière": 8.512}, {"distance_Å": 2.0, "r²SCAN": -3.522, "LDA": -4.824, "PBE0": -2.882, "ωB97M-V": -2.51, "Hartree–Fock": 0.213, "MP2": -2.29, "CCSD(T)": -2.554, "ZBL": 5.26, "Kr–C": 3.534, "Molière": 4.062}], "closest_approach": {"about": "The turning point of a head-on collision with that energy in the centre-of-mass frame, by interpolating each method's energies.", "values": [{"energy_eV": 1, "distance_Å": {"r²SCAN": 1.618, "LDA": 1.563, "PBE0": 1.644, "ωB97M-V": 1.658, "Hartree–Fock": 1.88, "MP2": 1.668, "CCSD(T)": 1.656, "ZBL": 2.654, "Kr–C": 2.371, "Molière": 2.386}, "formulas'_errors_in_%_of_r²SCAN's_distance": {"ZBL": 64.1, "Kr–C": 46.6, "Molière": 47.5}, "of_the_methods_but_Hartree–Fock": {"spread_in_%_of_r²SCAN's_distance": 6.5, "against_ZBL": "all stop the atoms closer together"}}, {"energy_eV": 3, "distance_Å": {"r²SCAN": 1.556, "LDA": 1.513, "PBE0": 1.576, "ωB97M-V": 1.587, "Hartree–Fock": 1.748, "MP2": 1.581, "CCSD(T)": 1.585, "ZBL": 2.211, "Kr–C": 2.048, "Molière": 2.083}, "formulas'_errors_in_%_of_r²SCAN's_distance": {"ZBL": 42.1, "Kr–C": 31.6, "Molière": 33.8}, "of_the_methods_but_Hartree–Fock": {"spread_in_%_of_r²SCAN's_distance": 4.7, "against_ZBL": "all stop the atoms closer together"}}, {"energy_eV": 10, "distance_Å": {"r²SCAN": 1.423, "LDA": 1.391, "PBE0": 1.433, "ωB97M-V": 1.439, "Hartree–Fock": 1.522, "MP2": 1.427, "CCSD(T)": 1.438, "ZBL": 1.773, "Kr–C": 1.702, "Molière": 1.757}, "formulas'_errors_in_%_of_r²SCAN's_distance": {"ZBL": 24.6, "Kr–C": 19.6, "Molière": 23.5}, "of_the_methods_but_Hartree–Fock": {"spread_in_%_of_r²SCAN's_distance": 3.4, "against_ZBL": "all stop the atoms closer together"}}, {"energy_eV": 30, "distance_Å": {"r²SCAN": 1.235, "LDA": 1.218, "PBE0": 1.24, "ωB97M-V": 1.243, "Hartree–Fock": 1.28, "MP2": 1.232, "CCSD(T)": 1.241, "ZBL": 1.423, "Kr–C": 1.398, "Molière": 1.467}, "formulas'_errors_in_%_of_r²SCAN's_distance": {"ZBL": 15.2, "Kr–C": 13.2, "Molière": 18.8}, "of_the_methods_but_Hartree–Fock": {"spread_in_%_of_r²SCAN's_distance": 2.1, "against_ZBL": "all stop the atoms closer together"}}, {"energy_eV": 100, "distance_Å": {"r²SCAN": 0.997, "LDA": 0.991, "PBE0": 0.999, "ωB97M-V": 1.0, "Hartree–Fock": 1.012, "MP2": 0.993, "CCSD(T)": 0.999, "ZBL": 1.09, "Kr–C": 1.084, "Molière": 1.162}, "formulas'_errors_in_%_of_r²SCAN's_distance": {"ZBL": 9.3, "Kr–C": 8.7, "Molière": 16.5}, "of_the_methods_but_Hartree–Fock": {"spread_in_%_of_r²SCAN's_distance": 0.9, "against_ZBL": "all stop the atoms closer together"}}, {"energy_eV": 300, "distance_Å": {"r²SCAN": 0.787, "LDA": 0.785, "PBE0": 0.788, "ωB97M-V": 0.788, "Hartree–Fock": 0.791, "ZBL": 0.826, "Kr–C": 0.825, "Molière": 0.897}, "formulas'_errors_in_%_of_r²SCAN's_distance": {"ZBL": 4.9, "Kr–C": 4.8, "Molière": 13.9}, "of_the_methods_but_Hartree–Fock": {"spread_in_%_of_r²SCAN's_distance": 0.4, "against_ZBL": "all stop the atoms closer together"}}, {"energy_eV": 1000, "distance_Å": {"r²SCAN": 0.563, "LDA": 0.562, "PBE0": 0.563, "ωB97M-V": 0.563, "Hartree–Fock": 0.564, "ZBL": 0.58, "Kr–C": 0.582, "Molière": 0.63}, "formulas'_errors_in_%_of_r²SCAN's_distance": {"ZBL": 3.0, "Kr–C": 3.3, "Molière": 11.8}, "of_the_methods_but_Hartree–Fock": {"spread_in_%_of_r²SCAN's_distance": 0.3, "against_ZBL": "all stop the atoms closer together"}}, {"energy_eV": 3000, "distance_Å": {"r²SCAN": 0.3926, "LDA": 0.3921, "PBE0": 0.3925, "ωB97M-V": 0.3926, "Hartree–Fock": 0.3927, "ZBL": 0.3991, "Kr–C": 0.4005, "Molière": 0.4194}, "formulas'_errors_in_%_of_r²SCAN's_distance": {"ZBL": 1.7, "Kr–C": 2.0, "Molière": 6.8}, "of_the_methods_but_Hartree–Fock": {"spread_in_%_of_r²SCAN's_distance": 0.1, "against_ZBL": "all stop the atoms closer together"}}]}, "momentum_transfer_cross_section": {"about": "The classical scattering integral of 1 − cos θ over the impact area, at that energy in the centre-of-mass frame, by our own quadrature. A calculated curve counts only where it's positive, so the pair's attraction is left out. The nuclear stopping is the energy that the moving atom loses to one at rest, integrated over the impact area, and so is that area times half its loss in a head-on collision. It's for the elements' mean masses, and leaves out electronic stopping.", "values": [{"energy_eV": 100, "area_Å²": {"r²SCAN": 3.61, "LDA": 3.55, "PBE0": 3.62, "ωB97M-V": 3.63, "Hartree–Fock": 3.74, "MP2": 3.57, "CCSD(T)": 3.62, "ZBL": 4.39, "Kr–C": 4.33, "Molière": 4.9}, "formulas'_errors_in_%_of_r²SCAN's_area": {"ZBL": 21.7, "Kr–C": 20.0, "Molière": 35.8}, "nuclear_stopping": {"Co on Se": {"energy_in_the_laboratory_eV": 175, "eV_Å²": {"r²SCAN": 308.0, "ZBL": 375.0}}, "Se on Co": {"energy_in_the_laboratory_eV": 234, "eV_Å²": {"r²SCAN": 413.0, "ZBL": 503.0}}}}, {"energy_eV": 300, "area_Å²": {"r²SCAN": 2.31, "LDA": 2.29, "PBE0": 2.31, "ωB97M-V": 2.32, "Hartree–Fock": 2.33, "ZBL": 2.59, "Kr–C": 2.59, "Molière": 3.03}, "formulas'_errors_in_%_of_r²SCAN's_area": {"ZBL": 12.3, "Kr–C": 12.1, "Molière": 31.3}, "nuclear_stopping": {"Co on Se": {"energy_in_the_laboratory_eV": 524, "eV_Å²": {"r²SCAN": 592.0, "ZBL": 665.0}}, "Se on Co": {"energy_in_the_laboratory_eV": 702, "eV_Å²": {"r²SCAN": 794.0, "ZBL": 892.0}}}}, {"energy_eV": 1000, "area_Å²": {"r²SCAN": 1.26, "LDA": 1.25, "PBE0": 1.26, "ωB97M-V": 1.26, "Hartree–Fock": 1.26, "ZBL": 1.34, "Kr–C": 1.34, "Molière": 1.59}, "formulas'_errors_in_%_of_r²SCAN's_area": {"ZBL": 6.5, "Kr–C": 6.8, "Molière": 26.6}, "nuclear_stopping": {"Co on Se": {"energy_in_the_laboratory_eV": 1746, "eV_Å²": {"r²SCAN": 1070.0, "ZBL": 1140.0}}, "Se on Co": {"energy_in_the_laboratory_eV": 2340, "eV_Å²": {"r²SCAN": 1440.0, "ZBL": 1530.0}}}}, {"energy_eV": 3000, "area_Å²": {"r²SCAN": 0.632, "LDA": 0.631, "PBE0": 0.632, "ωB97M-V": 0.633, "Hartree–Fock": 0.632, "ZBL": 0.663, "Kr–C": 0.667, "Molière": 0.761}, "formulas'_errors_in_%_of_r²SCAN's_area": {"ZBL": 4.8, "Kr–C": 5.5, "Molière": 20.3}, "nuclear_stopping": {"Co on Se": {"energy_in_the_laboratory_eV": 5239, "eV_Å²": {"r²SCAN": 1620.0, "ZBL": 1700.0}}, "Se on Co": {"energy_in_the_laboratory_eV": 7020, "eV_Å²": {"r²SCAN": 2170.0, "ZBL": 2280.0}}}}]}, "electronic_states": {"about": "In r²SCAN. The screening is the energy as a share of the bare nuclei's repulsion. The spin is the excess of electrons with one spin over those with the other, or 2S. Where S² is well over S(S + 1), the determinant mixes several spin states, and its spin needn't be the true ground state's. Other methods' spins are given where their lowest configuration's differs. A dipole is positive if the second atom's end is. The next configuration's energy is over the lowest's, and is given only where one that was run lies within 1 eV. It has to differ in its numbers of σ, π, δ or φ electrons, or of doubly filled orbitals.", "values": [{"distance_Å": 0.25, "screening": 0.179, "electrons": "25 σ, 24 π, 12 δ", "spin": 1, "S²": 0.75, "highest_filled_level_eV": -5.79, "dipole_D": -0.9, "starts_tried": 8}, {"distance_Å": 0.3, "screening": 0.141, "electrons": "26 σ, 24 π, 11 δ", "spin": 1, "S²": 0.75, "highest_filled_level_eV": -5.96, "dipole_D": 0.67, "next_configuration_eV": 0.57, "starts_tried": 9}, {"distance_Å": 0.35, "screening": 0.111, "electrons": "27 σ, 24 π, 10 δ", "spin": 3, "S²": 3.75, "highest_filled_level_eV": -3.46, "dipole_D": 0.12, "next_configuration_eV": 0.77, "starts_tried": 21}, {"distance_Å": 0.4, "screening": 0.0859, "electrons": "27 σ, 24 π, 10 δ", "spin": 3, "S²": 3.75, "highest_filled_level_eV": -2.68, "dipole_D": 0.29, "spin_in_other_methods": {"LDA": 1, "PBE0": 1, "ωB97M-V": 1, "Hartree–Fock": 1}, "next_configuration_eV": 0.04, "starts_tried": 22}, {"distance_Å": 0.45, "screening": 0.0678, "electrons": "27 σ, 25 π, 9 δ", "spin": 3, "S²": 3.75, "highest_filled_level_eV": -3.19, "dipole_D": 2.64, "next_configuration_eV": 0.41, "starts_tried": 23}, {"distance_Å": 0.5, "screening": 0.0548, "electrons": "27 σ, 26 π, 8 δ", "spin": 3, "S²": 3.76, "highest_filled_level_eV": -3.52, "dipole_D": 3.48, "next_configuration_eV": 0.93, "starts_tried": 18}, {"distance_Å": 0.6, "screening": 0.037, "electrons": "26 σ, 27 π, 8 δ", "spin": 1, "S²": 0.76, "highest_filled_level_eV": -4.53, "dipole_D": 2.49, "starts_tried": 8}, {"distance_Å": 0.7, "screening": 0.0251, "electrons": "25 σ, 28 π, 8 δ", "spin": 1, "S²": 0.76, "highest_filled_level_eV": -5.68, "dipole_D": 1.14, "starts_tried": 7}, {"distance_Å": 0.8, "screening": 0.017, "electrons": "25 σ, 28 π, 8 δ", "spin": 1, "S²": 0.76, "highest_filled_level_eV": -6.0, "dipole_D": -0.01, "starts_tried": 7}, {"distance_Å": 0.9, "screening": 0.0113, "electrons": "26 σ, 27 π, 8 δ", "spin": 1, "S²": 0.79, "highest_filled_level_eV": -5.15, "dipole_D": -0.51, "next_configuration_eV": 0.42, "starts_tried": 13}, {"distance_Å": 1.0, "screening": 0.00746, "electrons": "27 σ, 26 π, 8 δ", "spin": 3, "S²": 3.75, "highest_filled_level_eV": -4.79, "dipole_D": 1.21, "spin_in_other_methods": {"ωB97M-V": 1, "Hartree–Fock": 1, "MP2": 1, "CCSD(T)": 1}, "next_configuration_eV": 0.2, "starts_tried": 18}, {"distance_Å": 1.1, "screening": 0.00493, "electrons": "27 σ, 26 π, 8 δ", "spin": 3, "S²": 3.76, "highest_filled_level_eV": -5.24, "dipole_D": 0.35, "next_configuration_eV": 0.98, "starts_tried": 17}, {"distance_Å": 1.2, "screening": 0.00326, "electrons": "27 σ, 26 π, 8 δ", "spin": 3, "S²": 3.76, "highest_filled_level_eV": -4.95, "dipole_D": -0.33, "spin_in_other_methods": {"LDA": 1}, "next_configuration_eV": 0.18, "starts_tried": 39}, {"distance_Å": 1.3, "screening": 0.00209, "electrons": "28 σ, 25 π, 8 δ", "spin": 1, "S²": 0.76, "highest_filled_level_eV": -4.88, "dipole_D": -0.67, "spin_in_other_methods": {"PBE0": 3, "Hartree–Fock": 3}, "next_configuration_eV": 0.09, "starts_tried": 39}, {"distance_Å": 1.4, "screening": 0.00124, "electrons": "28 σ, 26 π, 7 δ", "spin": 3, "S²": 3.77, "highest_filled_level_eV": -5.61, "dipole_D": -1.55, "spin_in_other_methods": {"LDA": 1}, "next_configuration_eV": 0.31, "starts_tried": 41}, {"distance_Å": 1.5, "screening": 0.00062, "electrons": "28 σ, 26 π, 7 δ", "spin": 3, "S²": 3.77, "highest_filled_level_eV": -5.61, "dipole_D": -1.92, "spin_in_other_methods": {"LDA": 1, "MP2": 1}, "next_configuration_eV": 0.65, "starts_tried": 39}, {"distance_Å": 1.6, "screening": 0.000184, "electrons": "28 σ, 26 π, 7 δ", "spin": 3, "S²": 3.77, "highest_filled_level_eV": -5.59, "dipole_D": -2.29, "spin_in_other_methods": {"MP2": 1}, "next_configuration_eV": 0.91, "starts_tried": 39}, {"distance_Å": 1.8, "screening": -0.000324, "electrons": "28 σ, 26 π, 7 δ", "spin": 3, "S²": 3.77, "highest_filled_level_eV": -5.55, "dipole_D": -3.04, "next_configuration_eV": 0.86, "starts_tried": 39}, {"distance_Å": 2.0, "screening": -0.000533, "electrons": "28 σ, 26 π, 7 δ", "spin": 3, "S²": 3.77, "highest_filled_level_eV": -5.58, "dipole_D": -3.78, "spin_in_other_methods": {"MP2": 1}, "next_configuration_eV": 0.57, "starts_tried": 38}]}, "convergence_with_the_basis": [{"distance_Å": 0.4, "r²SCAN_eV": {"double_zeta": 2874.2, "triple_zeta": 2837.4, "quadruple_zeta": 2835.0}, "triple_over_quadruple_in_%": 0.1}, {"distance_Å": 0.8, "r²SCAN_eV": {"double_zeta": 283.6, "triple_zeta": 281.0, "quadruple_zeta": 280.6}, "triple_over_quadruple_in_%": 0.1}, {"distance_Å": 1.2, "r²SCAN_eV": {"double_zeta": 36.28, "triple_zeta": 35.9, "quadruple_zeta": 35.83}, "triple_over_quadruple_in_%": 0.2}, {"distance_Å": 1.5, "r²SCAN_eV": {"double_zeta": 5.544, "triple_zeta": 5.462, "quadruple_zeta": 5.452}, "triple_over_quadruple_in_%": 0.2}], "against_VASP": {"about": "How close VASP's PAW files can come. These are other runs than those above: r²SCAN without spin and with Fermi smearing of 0.3 eV, for the pair and its atoms, so that both codes treat spin and occupations alike. The values are free energies. VASP had its PBE-made files, a cubic box of 11 Å and the stated cutoff. Its error is against PySCF with all electrons, and includes those of its frozen cores, its overlapping spheres, its cutoff and its box, and that of PySCF's basis. The box's reached 3.5% in tests with Cs, at 3 eV. VASP's error is given as a percentage only where the all-electron repulsion is over 3 eV. A null is a run that didn't converge or finish, as VASP's may not where its spheres overlap far.", "values": [{"distance_Å": 0.9, "all_electrons_eV": 164.4, "VASP_eV": {"Co and Se at 400 eV": 85.57, "Co_pv and Se at 400 eV": 100.1, "Co_sv_GW and Se_sv_GW at 900 eV": 190.7}, "error_in_%": {"Co and Se at 400 eV": -47.9, "Co_pv and Se at 400 eV": -39.1, "Co_sv_GW and Se_sv_GW at 900 eV": 16.0}}, {"distance_Å": 1.0, "all_electrons_eV": 96.64, "VASP_eV": {"Co and Se at 400 eV": 56.07, "Co_pv and Se at 400 eV": 60.41, "Co_sv_GW and Se_sv_GW at 900 eV": 101.4}, "error_in_%": {"Co and Se at 400 eV": -42.0, "Co_pv and Se at 400 eV": -37.5, "Co_sv_GW and Se_sv_GW at 900 eV": 5.0}}, {"distance_Å": 1.1, "all_electrons_eV": 57.64, "VASP_eV": {"Co and Se at 400 eV": 38.02, "Co_pv and Se at 400 eV": 38.67, "Co_sv_GW and Se_sv_GW at 900 eV": 56.88}, "error_in_%": {"Co and Se at 400 eV": -34.0, "Co_pv and Se at 400 eV": -32.9, "Co_sv_GW and Se_sv_GW at 900 eV": -1.3}}, {"distance_Å": 1.2, "all_electrons_eV": 33.91, "VASP_eV": {"Co and Se at 400 eV": 25.68, "Co_pv and Se at 400 eV": 25.5, "Co_sv_GW and Se_sv_GW at 900 eV": 32.93}, "error_in_%": {"Co and Se at 400 eV": -24.3, "Co_pv and Se at 400 eV": -24.8, "Co_sv_GW and Se_sv_GW at 900 eV": -2.9}}, {"distance_Å": 1.3, "all_electrons_eV": 19.15, "VASP_eV": {"Co and Se at 400 eV": 16.16, "Co_pv and Se at 400 eV": 16.11, "Co_sv_GW and Se_sv_GW at 900 eV": 18.74}, "error_in_%": {"Co and Se at 400 eV": -15.6, "Co_pv and Se at 400 eV": -15.9, "Co_sv_GW and Se_sv_GW at 900 eV": -2.1}}, {"distance_Å": 1.4, "all_electrons_eV": 9.835, "VASP_eV": {"Co and Se at 400 eV": 8.942, "Co_pv and Se at 400 eV": 9.101, "Co_sv_GW and Se_sv_GW at 900 eV": 9.747}, "error_in_%": {"Co and Se at 400 eV": -9.1, "Co_pv and Se at 400 eV": -7.5, "Co_sv_GW and Se_sv_GW at 900 eV": -0.9}}, {"distance_Å": 1.5, "all_electrons_eV": 3.93, "VASP_eV": {"Co and Se at 400 eV": 3.794, "Co_pv and Se at 400 eV": 3.975, "Co_sv_GW and Se_sv_GW at 900 eV": 3.935}, "error_in_%": {"Co and Se at 400 eV": -3.5, "Co_pv and Se at 400 eV": 1.2, "Co_sv_GW and Se_sv_GW at 900 eV": 0.1}}, {"distance_Å": 1.6, "all_electrons_eV": 0.217, "VASP_eV": {"Co and Se at 400 eV": 0.295, "Co_pv and Se at 400 eV": 0.396, "Co_sv_GW and Se_sv_GW at 900 eV": 0.231}}, {"distance_Å": 1.8, "all_electrons_eV": -3.379, "VASP_eV": {"Co and Se at 400 eV": -3.317, "Co_pv and Se at 400 eV": -3.32, "Co_sv_GW and Se_sv_GW at 900 eV": -3.374}}, {"distance_Å": 2.0, "all_electrons_eV": -4.363, "VASP_eV": {"Co and Se at 400 eV": -4.336, "Co_pv and Se at 400 eV": -4.339, "Co_sv_GW and Se_sv_GW at 900 eV": -4.358}}, {"distance_Å": 2.2, "all_electrons_eV": -4.252, "VASP_eV": {"Co and Se at 400 eV": -4.227, "Co_pv and Se at 400 eV": -4.231, "Co_sv_GW and Se_sv_GW at 900 eV": -4.245}}]}, "notes_on_the_results": {"doubts": ["At 0.9, 1.8, 2 Å a coupled-cluster amplitude is over 0.25, so one determinant describes the pair poorly, and MP2 and CCSD(T) are less sure there."]}, "run_times": ["a free atom's levels in PySCF, in r²SCAN and then Hartree–Fock, to choose its frozen core, 2 runs (1 atoms): 7 s each on 16 vCPUs (AMD EPYC).", "all-electron runs of a free atom in PySCF: a search of its configurations in r²SCAN, and then LDA, PBE0, ωB97M-V, Hartree–Fock, MP2 and CCSD(T), 2 runs (1 atoms): 25 to 205 s each on 16 vCPUs (AMD EPYC).", "all-electron runs of the pair at each distance in PySCF: a search of its configurations in r²SCAN, and then LDA, PBE0, ωB97M-V, Hartree–Fock, MP2 and CCSD(T) (2 atoms): 3,409 s on 32 vCPUs (AMD EPYC).", "a search of the pair's configurations, in all-electron Hartree–Fock in PySCF (2 atoms): 1,749 s on 16 vCPUs (Intel Xeon).", "all-electron runs of a free atom in PySCF, from each high-spin filling of its s and d orbitals: r²SCAN, LDA, PBE0, ωB97M-V, Hartree–Fock, MP2 and CCSD(T) (1 atoms): 135 s on 16 vCPUs (Intel Xeon).", "all-electron r²SCAN single points without spin in PySCF, of the pair and its atoms (2 atoms): 149 s on 16 vCPUs (AMD EPYC)."]}